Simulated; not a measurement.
{"formula": "ZrTi2Mn9", "space_group": "C2/m", "property": "orbital make-up of the electronic states", "method": {"name": "r²SCAN, with Löwdin's projections of the states", "program": "our DFT code", "known_error": "In our tests on 61 crystals, our DFT code and VASP agreed within 0.05 eV on a centre and 1 point on a share nine times in ten, but another choice of orbitals often changes a share by 10 to 60% of itself, and typically moves a centre by 0.1 eV, or by 0.3 for an early metal's d and 0.7 for a metal's p."}, "notes": ["Our DFT code projects the states on free atoms' orbitals, made orthogonal by Löwdin's method, and our own script averages over energy, so counts and shares are approximate.", "A shell's centre is the mean energy of the middle 80% of its filled states, over all its element's atoms, and its marks are the means around their 10% and 90% points. Its count includes its share of the bonds, so a formally empty shell has one too.", "Energies are from the Fermi level, and states are counted down to −12 eV, or −17 for Zr 4d and Ti 3d. A shell may have gaps between its marks, so its centre is a mean and needn't be a level. Weight in a distant band can pull a mark far out, and the centre too.", "Densities of states are of both spins, and are converged to about 5%, except beside narrow peaks and in dips. Those at the Fermi level are averaged over about 0.1 eV, so beside a steep edge they take in its tail.", "The rest of the states lies in shells that aren't named, such as most elements' outer s, or in no orbital, as between the atoms. Most metals' empty p shells aren't projected on, so their neighbours' counts and shares take in part of that weight.", "The remaining notes are on the crystal's structure and ground state.", "r²SCAN can give a metal moments that are too large, or that the real one lacks, and can choose the wrong order.", "r²SCAN's large moments on Mn made several metals' volumes over 5% too large in our tests."], "values": {"filled_shells": {"Zr 4d": {"electrons_per_atom": 3.3, "centre_eV": -1.88, "lower_mark_eV": -4.4, "upper_mark_eV": -0.4}, "Ti 3d": {"electrons_per_atom": 2.9, "centre_eV": -1.4, "lower_mark_eV": -3.7, "upper_mark_eV": -0.3}, "Mn 3d": {"electrons_per_atom": 5.7, "centre_eV": -2.87, "lower_mark_eV": -4.2, "upper_mark_eV": -0.9}}, "states_at_the_fermi_level_per_eV_per_atom": 0.62, "mean_states_per_eV_per_atom_in_ranges_from_the_fermi_level": {"−1.5 to 0 eV": 0.96, "−0.3 to 0 eV": 0.76, "0 to 0.3 eV": 0.59, "0 to 1.5 eV": 1.21}, "shares_at_the_fermi_level_percent": {"Mn 3d": 54, "Ti 3d": 20, "Zr 4d": 8, "the rest": 18}, "states_at_the_fermi_level_per_eV_per_atom_of_its_element": {"Zr 4d": 0.59, "Ti 3d": 0.76, "Mn 3d": 0.45}}, "structure": {"cell": {"a": 8.692, "b": 5.083, "c": 8.568, "beta": 110.73}, "sites": [["Zr", "2a", 0, 0, 0], ["Ti", "4i", 0.1278, 0, 0.4238], ["Mn", "2d", 0, 0.5, 0.5], ["Mn", "4i", 0.3344, 0, 0.0108], ["Mn", "4i", 0.4079, 0, 0.7338], ["Mn", "8j", 0.173, 0.2469, 0.7413]], "relaxed_in": "r²SCAN", "starting_structure": "a calculated one from the Alexandria database"}, "ground_state": {"method": "r²SCAN", "program": "our DFT code", "energy_above_hull_meV_per_atom": 68, "magnetic_order": "antiferromagnetic"}, "notes_on_the_results": {"notes": ["Within 1.5 eV of the Fermi level the density of states, per eV and atom and averaged over about 0.1 eV, is highest (1.63) at +1.10 eV. Within 1.5 eV of the Fermi level it is lowest (0.60) at +0.10 eV.", "The remaining notes are on the crystal's structure and ground state.", "The crystal's relaxation began in space group R-3m with 12 atoms in the primitive cell, and didn't keep that symmetry."]}, "run_times": {"this_property": ["Our DFT code, r²SCAN single point with density of states (24 atoms, 256 k-points, 1,568-point k-mesh for the density of states, spin-polarised): 10 min on 16 vCPUs (AMD EPYC)."]}}